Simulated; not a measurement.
{"formula": "C10H12N2O3S", "space_group": "P-1", "property": "electric field gradients and quadrupole couplings", "method": {"name": "r²SCAN+rVV10", "program": "dft", "known_error": "In our tests on 74 crystals, 83 quadrupole couplings of various elements lay typically 10% from the measured ones, and within 25% four times in five, though small ones can be far off."}, "notes": ["The gradients are for atoms at rest. Vzz is the tensor's principal value of largest size. A coupling is the size of eQVzz/h, for the isotope's tabulated quadrupole moment Q (Stone, IAEA, INDC(NDS)-0833, 2021). A site's number counts its element's sites in the structure's order.", "Our tests had no ²H, and no ¹⁴N in a molecule. Where water or a CH₃, NH₃ or NH₄ group turns, a measured coupling is an average, and can be far smaller.", "The remaining notes are on the crystal's structure and ground state.", "In a crystal of molecules, the gap in r²SCAN+rVV10 was typically 35 to 45% narrower than by G₀W₀ in our tests."], "caution": "Some of these results are doubtful; see the notes after them.", "structure": {"cell": {"a": 6.971, "b": 7.388, "c": 10.933, "alpha": 87.84, "beta": 80.17, "gamma": 67.69}, "sites": [["C", "2i", 0.0213, 0.2221, 0.4163], ["C", "2i", 0.081, 0.2612, 0.5247], ["C", "2i", 0.1642, 0.1767, 0.3065], ["C", "2i", 0.2548, 0.4142, 0.8593], ["C", "2i", 0.3325, 0.5806, 0.8357], ["C", "2i", 0.2859, 0.2539, 0.5228], ["C", "2i", 0.3558, 0.3031, 0.6323], ["C", "2i", 0.3685, 0.1675, 0.3034], ["C", "2i", 0.3966, 0.2458, 0.9268], ["C", "2i", 0.4275, 0.2055, 0.4108], ["H", "2i", 0.1373, 0.7722, 0.5796], ["H", "2i", 0.099, 0.4741, 0.9162], ["H", "2i", 0.116, 0.1459, 0.2231], ["H", "2i", 0.2137, 0.6824, 0.3651], ["H", "2i", 0.2485, 0.6837, 0.7711], ["H", "2i", 0.3004, 0.6592, 0.924], ["H", "2i", 0.4096, 0.3031, 0.0142], ["H", "2i", 0.3317, 0.1326, 0.9474], ["H", "2i", 0.5001, 0.5283, 0.8003], ["H", "2i", 0.4148, 0.8016, 0.5894], ["H", "2i", 0.4814, 0.1298, 0.2181], ["H", "2i", 0.4463, 0.8192, 0.1284], ["O", "2i", 0.1181, 0.0473, 0.7751], ["O", "2i", 0.1398, 0.6344, 0.1372], ["O", "2i", 0.4723, 0.6843, 0.3736], ["N", "2i", 0.065, 0.6851, 0.3659], ["N", "2i", 0.2134, 0.345, 0.743], ["S", "2i", 0.0224, 0.2556, 0.7647]], "relaxed_in": "r²SCAN+rVV10", "starting_structure": "a measured one from the Crystallography Open Database"}, "values": {"sites": {"C1": {"Vzz_1e21_V_per_m2": 2.04, "asymmetry": 0.43}, "C2": {"Vzz_1e21_V_per_m2": -3.06, "asymmetry": 0.23}, "C3": {"Vzz_1e21_V_per_m2": 3.57, "asymmetry": 0.07}, "C4": {"Vzz_1e21_V_per_m2": 4.24, "asymmetry": 0.2}, "C5": {"Vzz_1e21_V_per_m2": 1.21, "asymmetry": 0.32}, "C6": {"Vzz_1e21_V_per_m2": -1.24, "asymmetry": 0.82}, "C7": {"Vzz_1e21_V_per_m2": 3.01, "asymmetry": 0.89}, "C8": {"Vzz_1e21_V_per_m2": 2.67, "asymmetry": 0.04}, "C9": {"Vzz_1e21_V_per_m2": 0.81, "asymmetry": 0.28}, "C10": {"Vzz_1e21_V_per_m2": 3.42, "asymmetry": 0.22}, "H1": {"Vzz_1e21_V_per_m2": 2.91, "asymmetry": 0.08, "isotope": "2H", "quadrupole_coupling_size_MHz": 0.201, "highest_NQR_line_MHz": 0.155}, "H2": {"Vzz_1e21_V_per_m2": 2.68, "asymmetry": 0.06, "isotope": "2H", "quadrupole_coupling_size_MHz": 0.185, "highest_NQR_line_MHz": 0.142}, "H3": {"Vzz_1e21_V_per_m2": 2.85, "asymmetry": 0.05, "isotope": "2H", "quadrupole_coupling_size_MHz": 0.197, "highest_NQR_line_MHz": 0.15}, "H4": {"Vzz_1e21_V_per_m2": 2.93, "asymmetry": 0.22, "isotope": "2H", "quadrupole_coupling_size_MHz": 0.202, "highest_NQR_line_MHz": 0.163}, "H5": {"Vzz_1e21_V_per_m2": 2.87, "asymmetry": 0.04, "isotope": "2H", "quadrupole_coupling_size_MHz": 0.198, "highest_NQR_line_MHz": 0.15}, "H6": {"Vzz_1e21_V_per_m2": 2.78, "asymmetry": 0.04, "isotope": "2H", "quadrupole_coupling_size_MHz": 0.192, "highest_NQR_line_MHz": 0.146}, "H7": {"Vzz_1e21_V_per_m2": 2.79, "asymmetry": 0.03, "isotope": "2H", "quadrupole_coupling_size_MHz": 0.193, "highest_NQR_line_MHz": 0.146}, "H8": {"Vzz_1e21_V_per_m2": 2.78, "asymmetry": 0.03, "isotope": "2H", "quadrupole_coupling_size_MHz": 0.192, "highest_NQR_line_MHz": 0.146}, "H9": {"Vzz_1e21_V_per_m2": 2.86, "asymmetry": 0.04, "isotope": "2H", "quadrupole_coupling_size_MHz": 0.197, "highest_NQR_line_MHz": 0.15}, "H10": {"Vzz_1e21_V_per_m2": 2.96, "asymmetry": 0.04, "isotope": "2H", "quadrupole_coupling_size_MHz": 0.205, "highest_NQR_line_MHz": 0.156}, "H11": {"Vzz_1e21_V_per_m2": 2.91, "asymmetry": 0.06, "isotope": "2H", "quadrupole_coupling_size_MHz": 0.201, "highest_NQR_line_MHz": 0.154}, "H12": {"Vzz_1e21_V_per_m2": 2.81, "asymmetry": 0.03, "isotope": "2H", "quadrupole_coupling_size_MHz": 0.194, "highest_NQR_line_MHz": 0.147}, "O1": {"Vzz_1e21_V_per_m2": 11.2, "asymmetry": 0.06, "isotope": "17O", "quadrupole_coupling_size_MHz": 6.96, "highest_NQR_line_MHz": 2.09}, "O2": {"Vzz_1e21_V_per_m2": 12.3, "asymmetry": 0.31, "isotope": "17O", "quadrupole_coupling_size_MHz": 7.59, "highest_NQR_line_MHz": 2.23}, "O3": {"Vzz_1e21_V_per_m2": -15.0, "asymmetry": 0.34, "isotope": "17O", "quadrupole_coupling_size_MHz": 9.28, "highest_NQR_line_MHz": 2.72}, "N1": {"Vzz_1e21_V_per_m2": -9.93, "asymmetry": 0.34, "Vzz_axis": "at 77° to the line to its nearest atom, an H", "isotope": "14N", "quadrupole_coupling_size_MHz": 4.91, "highest_NQR_line_MHz": 4.09}, "N2": {"Vzz_1e21_V_per_m2": -9.64, "asymmetry": 0.26, "Vzz_axis": "at 84° to its shortest bond (to C)", "isotope": "14N", "quadrupole_coupling_size_MHz": 4.76, "highest_NQR_line_MHz": 3.88}, "S": {"Vzz_1e21_V_per_m2": -4.82, "asymmetry": 0.45, "isotope": "33S", "quadrupole_coupling_size_MHz": 8.09, "highest_NQR_line_MHz": 4.18}}}, "ground_state": {"method": "r²SCAN+rVV10", "program": "dft", "energy_above_hull_meV_per_atom": 211, "magnetic_order": "none"}, "notes_on_the_results": {"notes": ["By Löwdin's projections, N1's p orbital along the axis of Vzz holds 1.71 electrons, and the two across it 1.25 each on average; N2's p orbital along the axis of Vzz holds 1.64 electrons, and the two across it 1.21 each on average. These counts move charge from anions to cations, so they compare only between sites with like neighbours, and to about 0.03 electron. In our tests such counts followed large changes of a gradient, but not always those of about 10%.", "Where the asymmetry is near 1, Vzz's sign and axis say little.", "The remaining notes are on the crystal's structure and ground state.", "Its volume ends 8% smaller than in the measured structure from which it began. The calculation leaves out thermal and zero-point expansion."]}, "run_times": {"this_property": ["r²SCAN+rVV10 single point with electric field gradients (56 atoms, 80 k-points): 29 s on 16 vCPUs (Intel Xeon).", "r²SCAN+rVV10 single point (56 atoms, 80 k-points): 50 s on 16 vCPUs (Intel Xeon).", "Together these used 21 vCPU-minutes."]}}